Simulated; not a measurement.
{"formula": "MgPtAg2", "space_group": "P4/mmm", "property": "electric field gradients and quadrupole couplings", "method": {"name": "r²SCAN", "program": "dft", "known_error": "These runs use's own PAW data, which differ from the ground state's."}, "notes": ["The gradients are for atoms at rest. Vzz is the tensor's principal value of largest size. A coupling is the size of eQVzz/h, for the isotope's tabulated quadrupole moment Q (Stone, IAEA, INDC(NDS)-0833, 2021).", "Spin–orbit coupling is left out, which can move the gradients at and beside Pt. In our tests it moved some heavy elements' by next to nothing, and Bi's in Bi₂Se₃ by over half.", "We haven't compared a gradient at Pt with measurement, so the known error doesn't cover it."], "caution": "Some of these results are doubtful; see the notes after them.", "structure": {"cell": {"a": 3.958, "c": 4.181}, "sites": [["Mg", "1a", 0, 0, 0], ["Pt", "1c", 0.5, 0.5, 0], ["Ag", "2e", 0, 0.5, 0.5]], "relaxed_in": "r²SCAN", "starting_structure": "a calculated one from the Alexandria database"}, "values": {"sites": {"Mg": {"Vzz_1e21_V_per_m2": 1.2, "asymmetry": 0.0, "isotope": "25Mg", "quadrupole_coupling_size_MHz": 5.78, "highest_NQR_line_MHz": 1.73}, "Pt": {"Vzz_1e21_V_per_m2": -10.8, "asymmetry": 0.0, "Vzz_axis": "along c"}, "Ag": {"Vzz_1e21_V_per_m2": 8.06, "asymmetry": 0.56}}}, "ground_state": {"method": "r²SCAN", "program": "dft", "energy_above_hull_meV_per_atom": 108, "magnetic_order": "none"}, "notes_on_the_results": {"notes": ["By Löwdin's projections in the DFT code, Pt's d orbitals hold 9.41 electrons, and dxy + dx²−y² − (dxz + dyz)/2 − dz² is +0.04, with z along the axis of Vzz. These counts move charge from anions to cations, so they compare only between sites with like neighbours, and to about 0.03 electron. A positive imbalance makes Vzz more positive, but uneven p orbitals, which aren't counted, often outweigh it.", "The gradient at Pt is what is left of large parts that cancel.", "At Mg and Ag, a coarser mesh of k-points may change the gradient by up to a quarter, or by 0.04 × 10²¹ V/m² where it is small."]}, "run_times": {"this_property": ["r²SCAN single point with electric field gradients (4 atoms, 14,896 k-points): 1.7 min on 4 vCPUs (Intel Xeon).", "r²SCAN single point with electric field gradients on a coarser k-mesh as a check (4 atoms, 5,850 k-points): 39 s on 4 vCPUs (Intel Xeon).", "r²SCAN single point (4 atoms, 3,168 k-points): 14 s on 4 vCPUs (AMD EPYC).", "Together these used 10 vCPU-minutes."]}}